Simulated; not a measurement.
{"formula": "Ag2Au4Zn", "space_group": "Cmmm", "property": "Mössbauer parameters", "of": {"nucleus": "197Au"}, "method": {"name": "r²SCAN", "program": "our DFT code", "known_error": "Those of linear gold(I) were 11 to 38% too small, and those of square-planar gold(III) up to 1.9 mm/s off, most of all where the measured one is near zero."}, "notes": ["Spin–orbit coupling is left out, which can move the gradients at and beside Au. In our tests it moved some heavy elements' by next to nothing, and Bi's in Bi₂Se₃ by over half."], "caution": "Some of these results are doubtful; see the notes after them.", "values": {"sites": {"Au1": {"isomer_shift_mm_per_s": null, "quadrupole_splitting_mm_per_s": 0.58, "Vzz_1e21_V_per_m2": 5.33, "asymmetry": 0.35, "Vzz_axis": "along b"}, "Au2": {"isomer_shift_mm_per_s": null, "quadrupole_splitting_mm_per_s": 0.42, "Vzz_1e21_V_per_m2": 3.67, "asymmetry": 0.75, "Vzz_axis": "along b"}}}, "structure": {"cell": {"a": 2.898, "b": 28.995, "c": 2.868}, "sites": [["Ag", "4i", 0, 0.2087, 0], ["Au", "4i", 0, 0.0621, 0], ["Au", "4j", 0, 0.3625, 0.5], ["Zn", "2c", 0.5, 0, 0.5]], "relaxed_in": "r²SCAN", "starting_structure": "a calculated one from the Alexandria database"}, "ground_state": {"method": "r²SCAN", "program": "our DFT code", "energy_above_hull_meV_per_atom": 60, "magnetic_order": "none"}, "repeats": [{"of": "a Mössbauer calculation", "report": ["Where the record gives no value, any figure that this repeat has for it isn't a value either.", "Mössbauer parameters of ¹⁹⁷Au, by VASP in r²SCAN, for the crystal at rest and without moments. Every atom is held where it was in our DFT code's calculation of the quadrupole splitting.", "Au1: quadrupole splitting +0.62 mm/s, from Vzz = +5.74 along b and η = 0.36 (a coarser mesh of k-points changes it by 0.03 mm/s).", "Au2: quadrupole splitting +0.47 mm/s, from Vzz = +4.13 along b and η = 0.72 (a coarser mesh of k-points changes it by 0.04 mm/s).", "The isomer shift isn't repeated, since VASP gives no density at a nucleus.", "Vzz is in 10²¹ V/m², and the splitting is for Q = +547 mb.", "Spin–orbit coupling is left out, which can move the gradients at and beside Au.", "The number of sites follows from the structure, which the repeat holds, so it isn't checked.", "In our repeats of about 150 crystals, VASP's gradients of over 10²¹ V/m² at Os to Hg differed in size from those of our DFT code by a median 19%, and were the larger four times in five."]}], "notes_on_the_results": {"notes": ["The parameters are for atoms at rest. Velocities are for the γ ray of 77.3 keV. The splitting has the sign of eQVzz, for the ground level's tabulated quadrupole moment Q of +547 mb (Stone, IAEA, INDC(NDS)-0833, 2021). A site's number counts its element's sites in the structure's order.", "At Au1 the isomer shift comes out as +0.81 mm/s.", "At Au1, a coarser mesh of k-points changes the quadrupole splitting by 0.03 mm/s.", "At Au2 the isomer shift comes out as +0.13 mm/s.", "At Au2, a coarser mesh of k-points changes the quadrupole splitting by 0.04 mm/s.", "By Löwdin's projections in our DFT code, Au1's d orbitals hold 9.77 electrons, and dxy + dx²−y² − (dxz + dyz)/2 − dz² is −0.01, with z along the axis of Vzz; Au2's d orbitals hold 9.79 electrons, and dxy + dx²−y² − (dxz + dyz)/2 − dz² is −0.01, with z along the axis of Vzz. These counts move charge from anions to cations, so they compare only between sites with like neighbours, and to about 0.03 electron. A positive imbalance makes Vzz more positive, but uneven p orbitals, which aren't counted, often outweigh it.", "The isomer shift is against a source in Pt, from the density at the nucleus by a straight line that is fitted to the measured shifts of 12 sites. It misses those by nearly a fifth of their range, so the shift isn't given as a value."]}, "run_times": {"this_property": ["Our DFT code, r²SCAN single point with electric field gradients (7 atoms, 3,136 k-points): 2.3 min on 4 vCPUs (Intel Xeon).", "Our DFT code, r²SCAN single point with electric field gradients on a coarser k-mesh as a check (7 atoms, 1,728 k-points): 27 s on 4 vCPUs (AMD EPYC).", "Our DFT code, r²SCAN single point (7 atoms, 720 k-points): 52 s on 4 vCPUs (Intel Xeon).", "Together these used 14 vCPU-minutes."]}}